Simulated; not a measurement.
{"formula": "C16H17ClN4OS", "space_group": "P-1", "property": "relaxed structure and formation energy", "method": {"name": "r²SCAN+rVV10", "program": "dft", "known_error": "On molecular and organic crystals with hydrogen in our tests, none with a Hubbard U, it put 14 formation energies 0.1 eV per atom below their measured enthalpies, and made volumes 5% too small, on average. Its competing phases and elements may have used any of our builds. Put on one zero, their energies agreed within 0.13 meV per atom in nine of ten, but about one magnetic run in fifty ended in another state."}, "notes": ["The hull is built from a list of measured and predicted phases of these elements, in the same method. Most of those were relaxed by a learned potential and then loosely by DFT, which in a few left the potential's cell as it was.", "The formation energy leaves out zero-point energy, which matters with so much hydrogen, and in our tests those of compounds rich in N–H bonds lay 0.06 to 0.19 eV per atom below their measured enthalpies.", "The cohesive energy is relative to free atoms, and not to free molecules.", "An organic compound can lie far above the hull and still keep, since its bonds change only over high barriers.", "The groups are judged by their atoms' distances, and leave out bonds to metals.", "A label such as C1 counts that element's sites, in the structure's order.", "The formation energy is relative to graphite, H₂ molecules, O₂ molecules, N₂ molecules, orthorhombic S₈ and Cl₂ molecules.", "Our list of phases has no other structure of this formula, so none was compared.", "In a crystal of molecules, the gap in r²SCAN+rVV10 was typically 35 to 45% narrower than by G₀W₀ in our tests."], "values": {"formation_energy_eV_per_atom": -0.081, "energy_above_hull_meV_per_atom": 247, "cohesive_energy_eV_per_atom": 4.82, "band_gap_eV": 3.08, "gap_is_direct": false, "least_direct_gap_eV": 3.18, "density_g_per_cm3": 1.41, "volume_Å3_per_atom": 10.3, "magnetic_order": "none", "covalent_groups_of_non_metals_per_formula_unit": {"C16H17ClN4OS": 1}, "dimensions_of_bonding": 0, "is_polar": false, "nearest_neighbours_Å": {"H–N": 1.01, "C–H": 1.08, "C–N": 1.16, "C–O": 1.22, "C–C": 1.39, "C–S": 1.73, "C–Cl": 1.74}, "neighbours": {"C1": "1 N at 1.31 Å, 1 C at 1.43 Å (N–C–C 113°) and 1 S at 1.73 Å", "C2 and C3": "3 H at 1.09 Å and 1 C at 1.52 Å", "C4 and C5": "1 H at 1.09 to 1.10 Å and 3 C at 1.52 to 1.54 Å", "C6, C11, C14 and C15": "1 H at 1.08 Å and 2 C at 1.39 Å (C–C–C 119 to 121°)", "C7": "3 C (1 at 1.39, 1 at 1.40 and 1 at 1.43 Å)", "C8": "3 C (2 at 1.39 and 1 at 1.52 Å)", "C9": "1 N at 1.16 Å and 1 C at 1.39 Å (N–C–C 177°)", "C10": "1 O at 1.22 Å, 1 N at 1.39 Å and 1 C at 1.52 Å", "C12": "2 N at 1.32 and 1.39 Å and 1 C at 1.40 Å", "C13": "3 H at 1.09 Å and 1 S at 1.80 Å", "C16": "2 C at 1.39 Å (121° apart) and 1 Cl at 1.74 Å", "H1, H2, H3, H4, H5, H6, H7, H8, H9, H10, H11, H12, H13, H16 and H17": "1 C at 1.08 to 1.10 Å", "H14": "1 N at 1.02 Å, facing 1 N at 1.92 Å (N–H···N 176°)", "H15": "1 N at 1.01 Å, facing 1 O at 2.06 Å (N–H···O 122°)", "O": "1 C at 1.22 Å", "N1": "1 C at 1.31 Å and 1 N at 1.39 Å (C–N–N 105°)", "N2": "2 C at 1.39 Å and 1 N at 1.39 Å", "N3": "1 C at 1.16 Å", "N4": "2 H at 1.01 and 1.02 Å (120° apart) and 1 C at 1.32 Å", "S": "2 C at 1.73 and 1.80 Å (99° apart)", "Cl": "1 C at 1.74 Å"}, "lowest_mixture_of_other_formulas": [{"formula": "C", "share_of_atoms": 0.4}, {"formula": "(NH4)2S", "space_group": "Fm-3m", "share_of_atoms": 0.275, "formation_energy_eV_per_atom": -0.377, "structure_is_from": "OQMD"}, {"formula": "NH3·H2O", "space_group": "Pbca", "share_of_atoms": 0.175, "formation_energy_eV_per_atom": -0.675}, {"formula": "NH4Cl", "space_group": "P-43m", "share_of_atoms": 0.15, "formation_energy_eV_per_atom": -0.706, "structure_is_from": "the Materials Project"}], "energy_above_that_mixture_meV_per_atom": 247}, "structure": {"cell": {"a": 5.803, "b": 11.102, "c": 13.603, "alpha": 71.44, "beta": 84.07, "gamma": 84.13}, "sites": [["C", "2i", -0.0084, 0.1329, 0.1937], ["C", "2i", 0.0517, 0.3464, 0.7005], ["C", "2i", 0.0629, 0.3391, 0.8853], ["C", "2i", 0.0721, 0.6088, 0.2117], ["C", "2i", 0.097, 0.4626, 0.2446], ["C", "2i", 0.1447, 0.2911, 0.4177], ["C", "2i", 0.1904, 0.1134, 0.1274], ["C", "2i", 0.2253, 0.399, 0.3419], ["C", "2i", 0.2466, 0.0062, 0.095], ["C", "2i", 0.2363, 0.4159, 0.1615], ["C", "2i", 0.2655, 0.2301, 0.5052], ["C", "2i", 0.3075, 0.2251, 0.1017], ["C", "2i", 0.4014, 0.8914, 0.6793], ["C", "2i", 0.4313, 0.4447, 0.3552], ["C", "2i", 0.4463, 0.6146, 0.5576], ["C", "2i", 0.4697, 0.2779, 0.5164], ["H", "2i", -0.0137, 0.254, 0.4077], ["H", "2i", 0.0751, 0.5736, 0.7426], ["H", "2i", 0.0601, 0.2427, 0.722], ["H", "2i", 0.0353, 0.615, 0.3715], ["H", "2i", 0.0277, 0.6364, 0.0483], ["H", "2i", 0.0883, 0.2355, 0.9071], ["H", "2i", 0.2339, 0.3775, 0.871], ["H", "2i", 0.2304, 0.3742, 0.6849], ["H", "2i", 0.1995, 0.148, 0.5649], ["H", "2i", 0.2453, 0.6448, 0.1934], ["H", "2i", 0.3168, 0.8959, 0.6102], ["H", "2i", 0.2883, 0.5777, 0.5469], ["H", "2i", 0.4365, 0.7922, 0.7248], ["H", "2i", 0.4183, 0.7989, 0.9974], ["H", "2i", 0.459, 0.6493, 0.976], ["H", "2i", 0.4966, 0.528, 0.2967], ["H", "2i", 0.4384, 0.0603, 0.343], ["O", "2i", 0.3999, 0.4692, 0.1074], ["N", "2i", -0.0164, 0.2425, 0.2116], ["N", "2i", 0.1785, 0.3005, 0.1548], ["N", "2i", 0.2862, 0.9145, 0.0708], ["N", "2i", 0.5003, 0.2593, 0.0424], ["S", "2i", 0.221, 0.9738, 0.7574], ["Cl", "2i", 0.3758, 0.7976, 0.3747]], "relaxed_in": "r²SCAN+rVV10", "before_relaxation": {"source": "a measured one from the Crystallography Open Database", "space_group": "P-1", "cell": {"a": 5.996, "b": 11.262, "c": 14.012, "alpha": 71.24, "beta": 84.18, "gamma": 83.95}, "sites": [["C", "2i", 0.0097, 0.1291, 0.1976], ["C", "2i", 0.0342, 0.3454, 0.7176], ["C", "2i", 0.0375, 0.3507, 0.8947], ["C", "2i", 0.0883, 0.6035, 0.2017], ["C", "2i", 0.1143, 0.4593, 0.2392], ["C", "2i", 0.1489, 0.3013, 0.4125], ["C", "2i", 0.1965, 0.1104, 0.131], ["C", "2i", 0.2328, 0.4017, 0.3357], ["C", "2i", 0.2501, 0.0041, 0.098], ["C", "2i", 0.2512, 0.4082, 0.1613], ["C", "2i", 0.2586, 0.2456, 0.4993], ["C", "2i", 0.3102, 0.2179, 0.1051], ["C", "2i", 0.3669, 0.8967, 0.6752], ["C", "2i", 0.4334, 0.4439, 0.3487], ["C", "2i", 0.4558, 0.6112, 0.5653], ["C", "2i", 0.4577, 0.2887, 0.5095], ["H", "2i", 0.0154, 0.271, 0.4053], ["H", "2i", 0.0357, 0.5719, 0.75], ["H", "2i", 0.0396, 0.2552, 0.741], ["H", "2i", 0.0441, 0.6229, 0.3431], ["H", "2i", 0.0464, 0.6205, 0.0538], ["H", "2i", 0.055, 0.2605, 0.9172], ["H", "2i", 0.1829, 0.3835, 0.8811], ["H", "2i", 0.1845, 0.3718, 0.7039], ["H", "2i", 0.1983, 0.1794, 0.5507], ["H", "2i", 0.2385, 0.6348, 0.1859], ["H", "2i", 0.287, 0.8961, 0.6194], ["H", "2i", 0.3226, 0.5811, 0.5574], ["H", "2i", 0.405, 0.8118, 0.7159], ["H", "2i", 0.4382, 0.7986, 0.9861], ["H", "2i", 0.4556, 0.677, 0.9638], ["H", "2i", 0.4936, 0.5109, 0.298], ["H", "2i", 0.498, 0.061, 0.3499], ["O", "2i", 0.4083, 0.4579, 0.1083], ["N", "2i", 0.0051, 0.2364, 0.2151], ["N", "2i", 0.1925, 0.2937, 0.1569], ["N", "2i", 0.2914, 0.9176, 0.0726], ["N", "2i", 0.4937, 0.2514, 0.0446], ["S", "2i", 0.1932, 0.9775, 0.7502], ["Cl", "2i", 0.3984, 0.7835, 0.3823]]}}, "measured": ["Measured at 294 K: a = 5.996 Å, b = 11.262 Å, c = 14.012 Å, α = 71.24°, β = 84.18° and γ = 83.95° (Acta Crystallographica E, 2007; COD 2215074). The relaxed volume is 7.3% smaller. In the measured cell, the relaxed fractional coordinates put every atom but H within 0.25 Å of its measured place, and every H within 0.39 Å. A measured place of H is often rough, above all where it was found with X-rays, which hardly see H and put it too near the atom that it is bonded to. One C atom's nearest N in the measured crystal lies at 1.14 Å, and in the relaxed one those two lie 1.16 Å apart. Either the calculation or the measurement may be at fault, since published coordinates are often much less sure than the cell."], "notes_on_the_results": {"notes": ["DFT reaches this structure both by itself and after a learned potential has taken the relaxation's first steps. No distortion of lower symmetry was looked for, except any that an order of spins or orbitals brings, so the crystal may be unstable against one.", "Its volume ends 7% smaller than in the measured structure from which it began. The calculation leaves out thermal and zero-point expansion.", "The strongest bonds, judged by their lengths, form separate C₁₆H₁₇ON₄SCl groups, and the shortest contact between those is H–N at 1.92 Å. Between atoms other than H it is O–O at 2.92 Å.", "No moments survive from a start with parallel spins.", "The band gap is indirect, from the zone-boundary point k = (0, 0.5, 0) to the zone-boundary point k = (0.5, 0.5, 0). The least direct gap lies at the zone-boundary point k = (0, 0.5, 0.5). Here k is in the reciprocal axes of the conventional cell."]}, "run_times": {"relaxation_and_ground_state": ["The learned potential PET-MAD, first guess at the structure, which DFT may not use (80 atoms): 58 s on 4 vCPUs (AMD EPYC).", "r²SCAN+rVV10 single point, 2 runs (80 atoms, 12 k-points, spin-polarised): 12 to 34 s each on 16 vCPUs.", "r²SCAN+rVV10 relaxation, 4 runs (80 atoms): from 10 s (12 k-points, 2 steps) to 69 s (12 k-points, 15 steps) on 16 vCPUs, summing to 2.5 min.", "r²SCAN+rVV10 single point with band energies, 2 runs (80 atoms, 12 k-points): 23 s (bands at 62 k-points) and 24 s (bands at 45 k-points) on 16 vCPUs (AMD EPYC).", "Together these used 69 vCPU-minutes."]}}